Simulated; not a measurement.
{"formula": "Cs2GeS4", "space_group": "C2/m", "property": "relaxed structure and formation energy", "method": {"name": "r²SCAN+rVV10", "program": "dft", "known_error": "On compounds with a large volume per atom in our tests, it missed measured formation enthalpies by 0.06 eV per atom and volumes by 1.7% on average. Its competing phases and elements may have used one too. Put on one zero, their energies agreed within 0.13 meV per atom in nine of ten, but about one magnetic run in fifty ended in another state."}, "notes": ["A learned potential took the relaxation's first steps, and DFT finished it. No distortion of lower symmetry was looked for, except any that an order of spins or orbitals brings, so the crystal may be unstable against one.", "The hull is built from a list of measured and predicted phases of these elements, in the same method. Most of those were relaxed by a learned potential and then loosely by DFT, which in a few left the potential's cell as it was.", "A label such as Cs1 counts that element's sites, in the structure's order.", "The formation energy is relative to bcc Cs, diamond Ge and orthorhombic S₈.", "The gap in r²SCAN+rVV10 is typically 20 to 30% too narrow, by our tests."], "caution": "Some of these results are doubtful; see the notes after them.", "structure": {"cell": {"a": 14.688, "b": 7.335, "c": 9.768, "beta": 122.42}, "sites": [["Cs", "4i", 0.0841, 0, 0.3493], ["Cs", "4i", 0.336, 0, 0.2122], ["Ge", "4i", 0.3427, 0, 0.7968], ["S", "4i", 0.1858, 0, 0.765], ["S", "4i", 0.3744, 0, 0.6067], ["S", "8j", 0.0795, 0.2559, 0.0306]], "relaxed_in": "r²SCAN+rVV10", "before_relaxation": {"source": "a measured one from the Crystallography Open Database", "space_group": "C2/m", "cell": {"a": 14.721, "b": 7.364, "c": 9.82, "beta": 122.43}, "sites": [["Cs", "4i", 0.0841, 0, 0.3499], ["Cs", "4i", 0.3363, 0, 0.2118], ["Ge", "4i", 0.3442, 0, 0.7987], ["S", "4i", 0.1869, 0, 0.7642], ["S", "4i", 0.3751, 0, 0.6089], ["S", "8j", 0.0794, 0.2572, 0.031]]}}, "values": {"formation_energy_eV_per_atom": -1.013, "energy_above_hull_meV_per_atom": 0, "cohesive_energy_eV_per_atom": 3.57, "band_gap_eV": 2.71, "gap_is_direct": false, "least_direct_gap_eV": 2.75, "density_g_per_cm3": 3.49, "volume_Å3_per_atom": 31.73, "magnetic_order": "none", "dimensions_of_bonding": 3, "is_polar": false, "nearest_neighbours_Å": {"S–S": 2.08, "Ge–S": 2.14, "Cs–S": 3.49}, "neighbours": {"Cs1": "9 S at 3.49 to 3.70 Å", "Cs2": "9 S at 3.58 to 3.70 Å", "Ge": "4 S (1 at 2.14, 1 at 2.15 and 2 at 2.30 Å) [GeS₄ tetrahedron, angles 100 to 126°]", "S1": "1 Ge at 2.15 Å and 5 Cs at 3.49 to 3.70 Å", "S2": "1 Ge at 2.14 Å and 5 Cs at 3.58 to 3.70 Å", "S3": "1 S at 2.08 Å, 1 Ge at 2.30 Å (S–S–Ge 105°) and 4 Cs (1 at 3.61, 2 at 3.68 and 1 at 3.70 Å)"}, "shortest_distances_of_other_pairs_Å": {"Cs–Ge": 3.97}, "lowest_mixture_of_other_formulas": [{"formula": "Cs4Ge2S7", "space_group": "C2/c", "share_of_atoms": 0.696, "formation_energy_eV_per_atom": -1.081, "structure_is_by_analogy": true}, {"formula": "Cs2Ge2S5", "space_group": "C2/c", "share_of_atoms": 0.161, "formation_energy_eV_per_atom": -0.951, "structure_is_from": "the Materials Project"}, {"formula": "CsS3", "space_group": "P-1", "share_of_atoms": 0.143, "formation_energy_eV_per_atom": -0.687, "structure_is_from": "the Materials Project"}], "energy_above_that_mixture_meV_per_atom": -9}, "measured": ["Measured at an unlisted temperature: a = 14.721 Å, b = 7.364 Å, c = 9.820 Å and β = 122.43° (Wu et al., Acta Crystallographica E, 2003; COD 2202360). The relaxed volume is 1.1% smaller. In the measured cell, the relaxed fractional coordinates put every atom within 0.03 Å of its measured place.", "Measured on Cs4Ge2S8 (monoclinic): density 3.45 g/cm³ (calculated from lattice parameters, X-ray).", "Measured: volume 32.09 Å³/atom (293 K, diffraction)."], "notes_on_the_results": {"notes": ["Learned potentials relaxed some other structures of this formula and put them higher, and DFT didn't calculate them, so one may still be lower. The nearest is in space group Pnma, and is estimated to lie about 55 meV per atom higher.", "The relaxed crystal is itself among the listed phases, and the Materials Project or the COD lists a sample in its space group.", "No moments survive from a start with parallel spins.", "The band gap is indirect, from the zone-boundary point k = (1, 0, 0) to a point near k = (0.59, 0, −0.68). At their nearest, the two edges' k-points lie 0.22 Å⁻¹ apart. The least direct gap lies at a point near k = (0.69, 0, −0.73). Here k is in the reciprocal axes of the conventional cell."]}, "run_times": {"relaxation_and_ground_state": ["r²SCAN+rVV10 single point, 2 runs (14 atoms): 9 s (96 k-points) and 10 s (3×3×3 k-mesh, spin-polarised) on 16 vCPUs (AMD EPYC).", "r²SCAN+rVV10 relaxation (14 atoms, 3×3×3 k-mesh, 9 steps): 13 s on 16 vCPUs (AMD EPYC).", "r²SCAN+rVV10 single point with band energies, 3 runs (14 atoms, 3×3×3 k-mesh): from 6 s (bands at 33 k-points) to 11 s (bands at 65 k-points) on 16 vCPUs (AMD EPYC), summing to 25 s.", "Together these used 15 vCPU-minutes."]}}